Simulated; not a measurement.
{"formula": "Sr2CoTaO6", "space_group": "Fm-3m", "property": "point defect", "of": {"defect": "Ti on Ta's site"}, "method": {"name": "r²SCAN supercell at one k-point, searched from several starting structures in PBEsol, corrected for its size, and set against HSE06's band edges", "program": "VASP 6.6.1, with our DFT code for the band edges and the permittivity, and pydefect 0.10.1 for the correction", "known_error": "Twenty-four acceptors' levels were 0.26 eV from measured ones on average, and mostly too deep, and localised holes were up to 0.8 eV too deep; formation energies were 0.5 eV off for Schottky and Frenkel pairs, nearly all in halides, and a like calculation of neutral oxygen vacancies was 0.8 eV off."}, "notes": ["Charges from +1 to −1 were calculated, in a supercell of 60 atoms whose images lie 9.5 Å apart. There, at one mean-value k-point, away from Γ, VASP relaxed eight defect structures with PBEsol, and then, with r²SCAN, the best at each charge that the defect held. A relaxation stops, often at its first step in the second functional, once it is predicted to gain under 4 meV more in the first or 8 meV in the second, and that gain is counted. One that runs out of steps may have up to 50 meV left. The size correction (after Kumagai and Oba) uses a static permittivity of 21.", "Where Ti has a partly filled d or f shell, its levels are less sure, since r²SCAN misplaces such a shell.", "Only the nearest neighbours are listed, so longer bonds may be left out. The host's Co may turn high-spin beside a defect, which wasn't sought, so lower states may have been missed. HSE06 may make the gap of a non-magnetic compound of Co far too wide, as it does pyrite's by over 1 eV, so levels may lie nearer one edge or both than is given. The edges' error also passes into the formation energies of charged states, and of those with a shallow or localised carrier.", "The remaining notes are on the crystal's structure and ground state.", "The gap in r²SCAN is typically 20 to 30% too narrow, by our tests."], "caution": "Some of these results are doubtful; see the notes after them.", "structure": {"cell": {"a": 7.765}, "sites": [["Sr", "8c", 0.25, 0.25, 0.25], ["Co", "4a", 0, 0, 0], ["Ta", "4b", 0.5, 0.5, 0.5], ["O", "24e", 0.2461, 0, 0]], "relaxed_in": "r²SCAN", "starting_structure": "a calculated one from the Open Quantum Materials Database"}, "values": {"host_band_gap_eV": 3.98, "stable_charges": [0, -1], "further_charges_may_be_stable": true, "transition_levels": [{"charges": "0/-1", "above_valence_band_eV": 0.58, "below_conduction_band_eV": 3.4, "kind": "hole localised at the defect"}], "formation_energy_with_fermi_level_at_valence_band_top_eV": {"0": 1.65, "-1": 2.23}, "formation_energy_with_fermi_level_in_mid_gap_eV": 0.24, "growth_for_these_energies": {"favours_the_defect": "most", "chemical_potentials_from_elements_at_0_K_eV": {"Ti": -8.86, "Ta": -9.6}, "in_equilibrium_with": ["O₂ gas at 1000 K and 1 bar", "solid SrCo₃O₆ (structure by analogy)", "solid Sr₄Ti₃O₁₀ from the Materials Project", "solid Sr₅Co₄O₁₂ from the Materials Project"]}, "unpaired_electrons": {"0": 1, "-1": 0}, "capture_of_a_carrier": {"charge_before": 0, "captures": "electron", "zero_phonon_line_eV": 3.4, "relaxation_energy_eV": 0.49, "mean_phonon_energy_meV": 79, "huang_rhys_factor": 6.1, "classical_barrier_to_nonradiative_capture_eV": 4.38, "emission_peak_if_radiative_eV": 2.92, "emission_width_at_300_K_eV": 0.48}}, "ground_state": {"method": "r²SCAN", "program": "our DFT code", "energy_above_hull_meV_per_atom": 0, "magnetic_order": "none"}, "notes_on_the_results": {"notes": ["Aligned by the mean electrostatic potential, HSE06's valence-band top lies 1.56 eV below r²SCAN's, and its conduction-band bottom 0.79 eV above r²SCAN's, whose gap is 1.62 eV with the supercell's settings. These values leave out spin–orbit coupling, which narrows the ground state's gap by 0.03 eV. Unless it is said below, a deep level stays put while those edges move, so its depth changes by that edge's shift.", "At the level (0/−1) the hole is localised on a single Co (one with 6 O neighbours). Its energy is taken from the orbital that it empties, in the distorted cell with that orbital filled, since r²SCAN would spread it out, and moves with the valence-band top from r²SCAN to HSE06. It isn't known whether the defect can turn positive, since no starting structure put a second hole into the first one's distortion.", "At a charge of −1, it has 6 O at 1.96 Å, where Ta had 6 O at 1.97 Å. At a charge of 0 the defect has the localised hole. 63% of its orbital is on one Co, with 13% on one O nearby. The Co's 6 bonds to O, of 1.91 Å, shorten by between 0.01 and 0.09 Å.", "At a charge of 0 the defect can capture an electron from the conduction-band bottom, which frees 3.40 eV. The atoms then move, by 1.0 amu^½ Å in mass-weighted distance, and give 0.49 eV to phonons, so the emission peaks at 2.92 eV. Of that relaxation, 0.22 eV is the correction for the cell's size, mostly for the ions' polarisation beyond it. The motion and its forces are only those within the cell. By the forces that set off that motion, the phonons' mean energy is 79 meV, and so the Huang–Rhys factor is 6.1. That makes the band 0.46 eV wide at half its height in the cold, and 0.48 eV at 300 K. The two states' parabolas cross 4.4 eV up, which is the classical barrier to capture without light. Any error in HSE06's gap passes into these energies. Stiff modes rule the phonons' mean energy, so the Huang–Rhys factor is a lower bound. In our tests in GaN, this method's emission peaks were 0.15 to 0.9 eV too low.", "By this method a hole also traps itself in the perfect crystal, by 0.30 eV, so no more than the rest of its depth binds it to the defect.", "O₂ is taken as no richer than at 1000 K and 1 bar, and all else is at 0 K. With the Fermi level less than 1.75 eV below the conduction-band bottom its energy is below zero, so it would form until it had pushed the Fermi level back."]}, "run_times": {"this_property": ["Our DFT code, r²SCAN single point (10 atoms, 5×5×5 k-mesh): 5 s on 4 vCPUs (AMD EPYC).", "Our DFT code, HSE06 single point with band energies (10 atoms, 5×5×5 k-mesh, bands at 1 k-point): 11 s on 16 vCPUs (AMD EPYC).", "Our DFT code, r²SCAN single point with band energies (10 atoms, 6×6×6 k-mesh, bands at 4 k-points): 6 s on 4 vCPUs (AMD EPYC).", "Our DFT code, r²SCAN DFPT Γ-point phonons, permittivity and Born charges with their ground state (10 atoms, 5×5×5 k-mesh, further k-points of its own for the field's response): 27 s on 16 vCPUs (AMD EPYC).", "pydefect, finite-size charge corrections, 12 runs: 3 s each on 4 vCPUs (AMD EPYC), summing to 36 s.", "Its runs, timed or not, include those on the perfect crystal, and any on an element, but not those behind its hull of competing phases."]}}